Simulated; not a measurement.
{"formula": "Sb3SeBr4Cl3", "space_group": "P3m1", "property": "orbital make-up of the electronic states", "method": {"name": "r²SCAN+rVV10, with Löwdin's projections of the states", "program": "our DFT code", "known_error": "In our tests on 61 crystals, our DFT code and VASP agreed within 0.05 eV on a centre and 1 point on a share nine times in ten, but another choice of orbitals often changes a share by 10 to 60% of itself, and typically moves a centre by 0.1 eV, or by 0.3 for an early metal's d and 0.7 for a metal's p."}, "notes": ["Our DFT code projects the states on free atoms' orbitals, made orthogonal by Löwdin's method, and our own script averages over energy, so counts and shares are approximate.", "A shell's centre is the mean energy of the middle 80% of its filled states, over all its element's atoms, and its marks are the means around their 10% and 90% points. Its count includes its share of the bonds, so a formally empty shell has one too.", "Energies are from the valence-band top, and states are counted down to −17 eV. A shell may have gaps between its marks, so its centre is a mean and needn't be a level. Weight in a distant band can pull a mark far out, and the centre too.", "The shares of the highest filled and the lowest empty state are means over any states that are degenerate with them. Those within 0.3 eV can differ, since a flatter band nearby can outweigh that state.", "The rest of the states lies in shells that aren't named, such as most elements' outer s, or in no orbital, as between the atoms.", "These states are calculated without spin–orbit coupling, which would split Br 4p, Sb 5p and Se 4p.", "The remaining notes are on the crystal's structure and ground state.", "The gap of a halide in r²SCAN+rVV10 is typically 25 to 35% too narrow, by our tests.", "With spin–orbit coupling a gap in r²SCAN+rVV10 is usually too narrow, so it needn't be nearer the real one than the gap without."], "values": {"filled_shells": {"Sb 5s": {"electrons_per_atom": 2.0, "centre_eV": -7.63, "lower_mark_eV": -11.6, "upper_mark_eV": -0.4}, "Sb 5p": {"electrons_per_atom": 2.1, "centre_eV": null, "lower_mark_eV": null, "upper_mark_eV": -2.4}, "Se 4p": {"electrons_per_atom": 4.4, "centre_eV": -2.19, "lower_mark_eV": -5.7, "upper_mark_eV": -0.3}, "Br 4p": {"electrons_per_atom": 5.3, "centre_eV": -2.19, "lower_mark_eV": -4.2, "upper_mark_eV": -0.7}, "Cl 3p": {"electrons_per_atom": 5.4, "centre_eV": -2.82, "lower_mark_eV": -4.7, "upper_mark_eV": -1.4}}, "shares_within_0.3_eV_of_the_valence_band_top_percent": {"Br 4p": 39, "Se 4p": 21, "Sb 5s": 19, "Cl 3p": 17, "Sb 5p": 2, "the rest": 1}, "shares_within_0.3_eV_of_the_conduction_band_bottom_percent": {"Sb 5p": 68, "Br 4p": 10, "Cl 3p": 5, "Se 4p": 4, "the rest": 13}, "shares_of_the_highest_filled_state_percent": {"Br 4p": 30, "Se 4p": 24, "Cl 3p": 23, "Sb 5s": 20, "Sb 5p": 2, "the rest": 1}, "shares_of_the_lowest_empty_state_percent": {"Sb 5p": 69, "Br 4p": 9, "Cl 3p": 6, "Se 4p": 2, "the rest": 15}}, "structure": {"cell": {"a": 7.948, "c": 6.275}, "sites": [["Sb", "3d", 0.1617, 0.8383, 0], ["Se", "1a", 0, 0, 0.2565], ["Br", "1b", "1/3", "2/3", 0.7028], ["Br", "3d", 0.5049, 0.4951, 0.2492], ["Cl", "3d", 0.8428, 0.1572, 0.7562]], "relaxed_in": "r²SCAN+rVV10", "starting_structure": "a calculated one from the Open Quantum Materials Database"}, "ground_state": {"method": "r²SCAN+rVV10", "program": "our DFT code", "energy_above_hull_meV_per_atom": 58, "magnetic_order": "none"}, "notes_on_the_results": {"notes": ["Part of Sb 5p lies far down, among the s bands, which pull its lower mark down to −13.0 eV, and can pull its centre too, which comes out at −4.61 eV, so neither is given as a value."]}, "run_times": {"this_property": ["Our DFT code, r²SCAN+rVV10 single point with density of states (11 atoms, 4×4×4 k-mesh, 576-point k-mesh for the density of states): 37 s on 16 vCPUs (Intel Xeon)."]}}